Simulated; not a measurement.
{"formula": "TeSe2", "space_group": "R-3m", "property": "Raman spectrum", "method": {"name": "harmonic modes at Γ, from force constants by displacements in r²SCAN+rVV10, and Raman tensors by perturbation theory in r²SCAN, with Placzek's formula for a powder's areas at 532 nm and 300 K, off resonance", "program": "The DFT code, with our own scripts for the modes, their symmetries and their areas", "known_error": "In our tests on 40 insulators, half of 110 measured Raman lines were met within 1.4%, and nine in ten within 7%."}, "notes": ["Strongest means of largest area. Widths aren't calculated, and a narrow line may stand taller.", "Wavevectors q are in the reciprocal axes of the conventional cell.", "The values leave out spin–orbit coupling.", "The remaining notes are on the crystal's structure and ground state.", "The ground state's two gaps alone don't show whether spin–orbit coupling has inverted the bands.", "With spin–orbit coupling a gap in r²SCAN+rVV10 is usually too narrow, unless the bands are inverted, so it needn't be nearer the real one than the gap without."], "caution": "Some of these results are doubtful; see the notes after them.", "structure": {"cell": {"a": 3.937, "c": 18.792}, "sites": [["Te", "3a", 0, 0, 0], ["Se", "6c", 0, 0, 0.2448]], "relaxed_in": "r²SCAN+rVV10", "starting_structure": "a calculated one from the Alexandria database"}, "values": {"lines_allowed_by_symmetry": 2, "strongest_line_cm-1": null, "strongest_line_percent_of_area": null, "strongest_line_efficiency_1e-9_per_cm_per_sr": null, "total_efficiency_1e-9_per_cm_per_sr": null, "lines": [{"frequency_cm-1": 138, "symmetry": "Eg", "area_percent_of_strongest": null, "kinetic_energy_and_motion": "Se 100%"}, {"frequency_cm-1": 164, "symmetry": "A1g", "area_percent_of_strongest": null, "kinetic_energy_and_motion": "Se 100%"}], "optical_modes_by_where_symmetry_allows_them": {"Raman": "A1g + Eg", "infrared": "A2u + Eu"}, "mean_electronic_permittivity": null}, "ground_state": {"method": "r²SCAN+rVV10", "program": "dft", "energy_above_hull_meV_per_atom": 19, "magnetic_order": "none"}, "notes_on_the_results": {"notes": ["In r²SCAN+rVV10 the crystal has almost no gap, so any laser would be in resonance.", "In r²SCAN+rVV10 the least direct gap is only 0.23 eV, under our limit of 0.7 eV, below which a response of third order depends strongly on the gap, and may not be converged. So the lines' areas, the permittivity and any longitudinal frequency are unsettled, and nothing that rests on them counts as a value.", "By the unsettled areas, the line of largest area, at 164 cm⁻¹ and of symmetry A1g, has an efficiency of 121608 × 10⁻⁹ per cm and steradian, and 64% of the area of all the lines. Together, they have 190368 × 10⁻⁹ per cm and steradian.", "In the vibration at 164 cm⁻¹, with the largest move of an atom taken as 0.1 Å, the first-order changes of length include +0.06 Å for Te–Se (2.82 Å long).", "With a least direct gap of only 0.23 eV in r²SCAN+rVV10, the Raman strengths are rough, and in our test a gap of 1.2 eV gave ZnO the wrong strongest line. They grow fast as a gap narrows, so any error in the gap shows in them, and a laser of 2.33 eV that is near the real gap, or above it, gives other strengths, by resonance.", "Its harmonic spectrum, by frozen waves, has a mode of 33i cm⁻¹ at q = (1/3, 1/3, 0), so the crystal may distort at 0 K, and all of this is for the undistorted structure.", "The remaining notes are on the crystal's structure and ground state.", "The crystal lies 19 meV per atom above another structure of this formula, one from the Materials Project in space group C2, whose strongest bonds, judged by their lengths, form chains.", "In r²SCAN+rVV10, a gap as narrow as this crystal's is often half the real one, or less."]}, "run_times": {"this_property": ["r²SCAN+rVV10 finite-difference Γ-point phonons with their ground state (3 atoms, 500 k-points): 12 s on 16 vCPUs (AMD EPYC).", "r²SCAN DFPT Raman tensors and χ⁽²⁾ with their ground state (3 atoms, 6×6×6 k-mesh, 11×11×11 k-mesh for the density and further k-points of its own for the field's response): 79 s on 16 vCPUs (AMD EPYC).", "Together these used 24 vCPU-minutes."]}}